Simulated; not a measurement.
{"material": "amorphous La₅₃Al₃₁Ti₁₆ oxide", "family": "optical oxide films and glasses", "design": {"base": "La", "second": "Al", "second_percent": 31, "third": "Ti", "third_percent": 16, "fourth": null, "fourth_percent": 0}, "nominal_atomic_percent": {"Al": 12.02, "La": 20.54, "O": 61.24, "Ti": 6.2}, "method": "One cell of this glass, which learned potentials quenched from the melt and DFT then relaxed. One cell's values scatter about the glass's. Springs kept the hot anions from pairing. So fast a quench leaves more disorder than a real glass has, and the composition may really crystallise or unmix. VASP then calculated the cells in r²SCAN+rVV10 at one k-point, without spin. A learned potential proposes how the ions follow a strain or a field, and directions in which it slides are pinned. That can leave one cell's modulus a fifth too high. The moduli are Voigt's averages, an upper bound. Neighbours are counted within 1.32 times the cation's usual distance to its three nearest anions, and their means are over the cations. The mean bond length averages each kind of bond's median. The formation energy is from the elements' crystals and molecules, with no correction. The electrons' responses are plain r²SCAN's. The spectrum is of independent electrons on a finer mesh, with the empty bands raised by HSE06's shift. Tauc's line is fitted where α is 30,000 to 200,000 per cm, and no gap is given where it ends well below the cells' lowest transitions. The index is at 633 nm, from ε∞ in a finite field, with that spectrum's dispersion.", "check_against_measurements": {"summary": "Against measurements on dense films and bulk glasses of oxides and oxynitrides, this method's mean error, and its root-mean-square error in a change, were: density 1% low and 5% (45 cases); Young's modulus 18% low and 21% (29 cases); index 1% high and 3% (34 cases); dielectric constant κ 3% low and 37% (76 cases); Tauc gap 13% low and 23% (31 cases, and 1 with no value). Over amorphous materials of all sorts, they were 1% high and 2% for 50 bond lengths, and 1% high and 13% for 53 coordination numbers. No formation energy or thermal conductivity was compared.", "properties": {"density": {"bar": "met", "least_change_taken_as_resolved": "12%"}, "Young's modulus": {"bar": "missed, with an error in a change of 21% (23% among films), against a bar of 11% and 64% for predicting no change", "least_change_taken_as_resolved": "26%"}, "refractive index": {"bar": "missed, with an error in a change of 4.1% among films, against a bar of 3.5% and 19% for predicting no change", "least_change_taken_as_resolved": "7%"}, "dielectric constant κ": {"bar": "missed, with an error in a change of 37% (45% among films), against a bar of 15% and 90% for predicting no change", "least_change_taken_as_resolved": "57%"}, "Tauc gap": {"bar": "missed, with an error in a change of 23%, against a bar of 9% and 39% for predicting no change", "least_change_taken_as_resolved": "26%"}, "mean bond length": {"bar": "missed, with an error in a change of 2.7% among films, against a bar of 2% and 22% for predicting no change", "least_change_taken_as_resolved": "4%"}, "mean coordination number": {"bar": "missed, with an error in a change of 13% (15% among films), against a bar of 10% and 69% for predicting no change", "least_change_taken_as_resolved": "17%"}}}, "known_limit": "In the comparison with measurements, five of nine films with much La or Zr had a calculated κ of 1.6 to 1.8 times the measured one, though two of LaLuO₃ had a third too little. So a rise in κ that comes from adding either may not be real.", "atoms_in_the_cell": {"Al": 11, "La": 21, "O": 60, "Ti": 6}, "density_g_per_cm3": 5.229, "youngs_modulus_gpa": 85.787, "mean_coordination": 6.026, "mean_bond_length_angstrom": 2.27, "formation_energy_ev_per_atom": -3.562, "static_dielectric_constant": 20.499, "refractive_index": 1.989, "tauc_gap_ev": 4.808, "bulk_modulus_gpa": 87.823, "shear_modulus_gpa": 32.077, "electronic_dielectric_constant": 3.839, "hse06_gap_between_levels_at_gamma_ev": 4.941, "failures": [], "structure_from_the_learned_potential": {"cubic_cell_side_angstrom": 11.254, "positions_angstrom": {"Al": [[8.872, 4.701, 7.864], [5.924, 3.861, 7.827], [4.071, 1.182, 6.871], [3.727, 9.927, 8.488], [0.243, 6.863, 3.162], [10.859, 9.845, 8.39], [8.042, 7.212, 9.722], [7.028, 5.164, 5.024], [3.932, 2.638, 1.116], [5.883, 9.804, 6.365], [8.654, 10.912, 5.037]], "La": [[9.07, 7.836, 6.224], [1.723, 7.084, 6.15], [3.267, 9.229, 0.853], [0.729, 1.619, 2.116], [2.974, 4.193, 9.695], [6.952, 3.062, 2.37], [5.433, 5.728, 0.281], [10.704, 9.365, 0.583], [5.033, 7.43, 3.794], [1.169, 7.251, 9.492], [6.938, 10.514, 1.849], [6.932, 1.957, 5.733], [3.687, 4.073, 4.433], [0.896, 1.474, 6.034], [5.611, 1.171, 10.352], [5.119, 7.14, 8.246], [4.001, 0.498, 3.623], [1.635, 0.576, 9.922], [9.316, 1.456, 8.287], [10.256, 4.278, 4.628], [9.926, 5.152, 11.105]], "O": [[1.048, 5.235, 10.931], [0.115, 0.184, 7.862], [4.993, 2.327, 7.829], [3.699, 10.438, 10.158], [9.872, 3.081, 1.572], [8.227, 8.555, 1.94], [0.649, 8.553, 2.992], [1.422, 5.672, 2.662], [4.957, 0.966, 1.445], [3.41, 6.548, 10.312], [7.586, 9.873, 5.992], [10.585, 5.467, 8.447], [4.869, 9.63, 2.714], [1.692, 10.859, 1.043], [11.009, 6.686, 4.851], [5.758, 4.579, 6.21], [3.818, 6.992, 1.712], [6.797, 10.288, 10.648], [9.249, 10.268, 9.015], [5.298, 8.232, 5.939], [1.992, 5.588, 7.959], [7.624, 0.37, 3.793], [7.695, 1.315, 0.706], [5.193, 4.865, 9.032], [0.024, 2.347, 4.126], [9.308, 3.037, 10.124], [8.181, 5.513, 9.325], [7.146, 0.515, 8.448], [10.132, 3.484, 6.994], [9.098, 1.039, 6.005], [1.512, 11.174, 4.224], [11.081, 8.394, 7.441], [5.479, 9.71, 8.125], [7.762, 8.187, 8.255], [9.535, 7.522, 10.651], [3.015, 8.388, 8.037], [5.695, 5.119, 3.619], [7.663, 6.747, 4.169], [8.371, 5.584, 6.362], [3.302, 4.428, 0.908], [7.954, 3.738, 4.428], [6.359, 7.392, 10.28], [10.474, 10.939, 2.468], [3.254, 2.068, 10.805], [5.547, 3.307, 0.514], [1.258, 2.853, 8.46], [0.611, 9.598, 9.825], [5.135, 0.097, 5.893], [3.321, 6.369, 4.861], [2.935, 2.391, 2.592], [10.702, 0.793, 11.137], [10.036, 9.814, 4.955], [7.635, 5.564, 1.361], [1.354, 7.739, 0.574], [5.43, 2.354, 3.99], [10.076, 6.331, 2.279], [1.111, 4.348, 5.849], [3.032, 0.13, 7.775], [7.607, 3.329, 7.807], [3.142, 1.978, 5.628]], "Ti": [[0.55, 4.305, 7.603], [9.356, 1.939, 0.282], [8.331, 6.848, 2.436], [2.271, 6.013, 1.065], [0.117, 10.107, 3.738], [7.384, 10.037, 8.986]]}}, "structure_relaxed_by_dft": {"cubic_cell_side_angstrom": 11.231, "positions_angstrom": {"Al": [[8.862, 4.687, 7.853], [5.91, 3.861, 7.822], [4.058, 1.193, 6.861], [3.71, 9.909, 8.445], [0.254, 6.835, 3.156], [10.833, 9.824, 8.378], [8.026, 7.198, 9.698], [7.003, 5.162, 5.018], [3.928, 2.623, 1.109], [5.881, 9.783, 6.352], [8.65, 10.898, 5.016]], "La": [[9.047, 7.815, 6.215], [1.696, 7.066, 6.154], [3.277, 9.208, 0.827], [0.728, 1.599, 2.119], [2.966, 4.168, 9.676], [6.972, 3.051, 2.357], [5.428, 5.705, 0.282], [10.697, 9.332, 0.603], [5.022, 7.42, 3.793], [1.158, 7.228, 9.477], [6.925, 10.506, 1.838], [6.913, 1.948, 5.719], [3.639, 4.085, 4.374], [0.904, 1.475, 6.027], [5.593, 1.169, 10.306], [5.095, 7.117, 8.229], [3.997, 0.494, 3.612], [1.629, 0.576, 9.883], [9.3, 1.45, 8.27], [10.227, 4.272, 4.62], [9.897, 5.151, 11.099]], "O": [[1.042, 5.198, 10.92], [0.102, 0.186, 7.845], [4.975, 2.327, 7.84], [3.694, 10.424, 10.114], [9.821, 3.096, 1.568], [8.225, 8.548, 1.927], [0.641, 8.529, 2.982], [1.426, 5.634, 2.667], [4.941, 0.942, 1.429], [3.393, 6.553, 10.302], [7.582, 9.867, 5.981], [10.569, 5.476, 8.41], [4.863, 9.601, 2.712], [1.697, 10.825, 1.079], [10.969, 6.676, 4.839], [5.735, 4.599, 6.214], [3.816, 6.973, 1.711], [6.764, 10.268, 10.626], [9.23, 10.239, 9.018], [5.316, 8.2, 5.935], [2.0, 5.557, 7.954], [7.611, 0.375, 3.774], [7.685, 1.313, 0.668], [5.182, 4.855, 9.037], [0.028, 2.353, 4.112], [9.311, 3.042, 10.089], [8.167, 5.501, 9.311], [7.128, 0.519, 8.425], [10.108, 3.466, 6.998], [9.08, 1.055, 5.982], [1.521, 11.153, 4.206], [11.047, 8.377, 7.424], [5.462, 9.701, 8.102], [7.734, 8.167, 8.231], [9.523, 7.511, 10.628], [2.998, 8.368, 7.999], [5.676, 5.117, 3.607], [7.647, 6.735, 4.158], [8.353, 5.569, 6.345], [3.31, 4.409, 0.912], [7.929, 3.735, 4.421], [6.348, 7.379, 10.269], [10.424, 10.908, 2.475], [3.222, 2.059, 10.788], [5.541, 3.285, 0.505], [1.264, 2.826, 8.448], [0.623, 9.577, 9.803], [5.12, 0.1, 5.885], [3.288, 6.377, 4.846], [2.927, 2.389, 2.582], [10.703, 0.806, 11.118], [10.04, 9.809, 4.972], [7.632, 5.55, 1.355], [1.339, 7.702, 0.595], [5.43, 2.349, 3.959], [10.061, 6.309, 2.274], [1.102, 4.323, 5.841], [3.003, 0.132, 7.737], [7.588, 3.321, 7.796], [3.148, 2.015, 5.626]], "Ti": [[0.551, 4.288, 7.597], [9.347, 1.946, 0.27], [8.321, 6.837, 2.431], [2.269, 5.993, 1.067], [0.12, 10.08, 3.737], [7.368, 10.016, 8.968]]}}, "run_times": ["melt and quench on the learned potential PET-MAD-S 1.6 (with VASP's single points, to correct its pressure), 6 runs (98 atoms): 5,707 to 8,133 s each on 4 vCPUs (AMD EPYC).", "r²SCAN+rVV10 relaxation in VASP, 6 runs (98 atoms): 473 to 2,705 s each on 16 vCPUs (AMD EPYC, Intel Xeon).", "r²SCAN response to a field in VASP, 4 runs (98 atoms): 1,675 to 3,136 s each on 16 vCPUs (AMD EPYC, Intel Xeon).", "r²SCAN+rVV10 force constants in VASP, 4 runs (98 atoms): 672 to 1,469 s each on 16 vCPUs (AMD EPYC, Intel Xeon).", "r²SCAN+rVV10 elastic constants in VASP, 5 runs (98 atoms): 1,123 to 2,792 s each on 16 vCPUs (AMD EPYC).", "HSE06 levels in VASP, 4 runs (98 atoms): 302 to 430 s each on 16 vCPUs (AMD EPYC, Intel Xeon).", "r²SCAN optical spectrum in VASP, 4 runs (98 atoms): 718 to 1,896 s each on 16 vCPUs (AMD EPYC).", "r²SCAN+rVV10 elastic constants in VASP, with no result: 2,628 s on 16 vCPUs (AMD EPYC)."]}